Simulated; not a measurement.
{"formula": "K2CuF4", "space_group": "I4/mmm", "property": "Bader charges", "method": {"name": "r²SCAN+U (U = 3 eV on Cu), with Bader's analysis of the density", "program": "our DFT code", "known_error": "In our tests on over 100 crystals, our DFT code's and VASP's mean charges of an element differed by 0.01 e in the median, and by about 0.3 e at most, in perchlorates, where our DFT code's match a calculation with all the electrons."}, "notes": ["A Bader charge is not an oxidation state: in a salt it's usually smaller, and in an alloy it also counts how the atoms share the space.", "Our own script averages the atoms' charges, and gives any maximum of the density on a bond between two like atoms of a non-metal or metalloid to those atoms.", "The remaining notes are on the crystal's structure and ground state.", "A measured crystal that otherwise matches it is reported with a distortion to a lower symmetry, which the calculated one lacks.", "A real form can lie above another if it is made at high pressure or temperature. DFT can also misrank two forms, as r²SCAN puts rutile above anatase, and hcp Co above bcc.", "In our tests on five chlorides and bromides, the gap in r²SCAN with a U was up to 1.5 eV too narrow. We have tested no fluoride, whose gap may be several eV too narrow.", "r²SCAN+U can choose the wrong magnetic order, or give one to a crystal that really has none."], "structure": {"cell": {"a": 4.137, "c": 12.584}, "sites": [["K", "4e", 0, 0, 0.3593], ["Cu", "2a", 0, 0, 0], ["F", "4c", 0, 0.5, 0], ["F", "4e", 0, 0, 0.1517]], "relaxed_in": "r²SCAN+U (U = 3 eV on Cu)", "starting_structure": "a calculated one from the Materials Project"}, "values": {"mean_charges_e": {"K": 0.89, "Cu": 1.43, "F": -0.8}, "mean_basin_volumes_Å3": {"K": 19.1, "Cu": 8.4, "F": 14.9}}, "ground_state": {"method": "r²SCAN+U", "program": "our DFT code", "energy_above_hull_meV_per_atom": 10, "magnetic_order": "antiferromagnetic"}, "notes_on_the_results": {"notes": ["The remaining notes are on the crystal's structure and ground state.", "The crystal lies 10 meV per atom above another structure of this formula, a measured one (COD 1535261) in space group Cmce."]}, "run_times": {"this_property": ["Our DFT code, r²SCAN+U single point with Bader charges (14 atoms, 200 k-points, spin-polarised): 20 s on 16 vCPUs (AMD EPYC)."]}}